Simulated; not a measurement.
{"formula": "Cs2Hg3S4", "space_group": "Ibam", "property": "the gap in a hybrid whose exact exchange follows the crystal's screening at every distance", "method": {"name": "a range-separated dielectric-dependent hybrid, starting from the crystal as relaxed in r²SCAN+rVV10", "program": "dft", "run_in": "DD-RSH-CAM with spin–orbit coupling", "in_general": "DD-RSH-CAM (Chen et al., 2018, Phys. Rev. Materials 2, 073803) has full exact exchange at short range, and at long range a share 1/ε∞, by r²SCAN. Elements beyond Ni bring spin–orbit coupling, except beside some lanthanides. Zero-point motion is omitted. On 37 semiconductors without O or Cu, at measured cells, its mean error was 0.16 eV, and plain HSE06's 0.22. Many oxides' gaps are 0.5 to 1 eV too wide. The DFT code gives the permittivity, the screening and the levels. Our own scripts fit the range, and find the band edges, taking levels between the k-mesh's points from a like hybrid of shorter range."}, "values": {"band_gap_by_DD-RSH-CAM_in_eV": 3.55, "excess_of_the_least_direct_gap_over_the_band_gap_by_DD-RSH-CAM_in_eV": 0, "electronic_permittivity_by_r²SCAN": 5.0, "inverse_range_of_the_screening_in_Å⁻¹": 1.22}, "structure": {"cell": {"a": 6.252, "b": 11.627, "c": 14.379}, "sites": [["Cs", "8j", 0.2407, 0.3799, 0], ["Hg", "4a", 0, 0, 0.25], ["Hg", "8g", 0, 0.3431, 0.25], ["S", "16k", 0.2215, 0.1326, 0.1414]], "relaxed_in": "r²SCAN+rVV10", "starting_structure": "a measured one from the Crystallography Open Database"}, "notes_on_the_results": {"notes": ["The DFT code calculated the crystal as relaxed in r²SCAN+rVV10, with no atom moved, and made its orbitals self-consistent in the dielectric-dependent hybrid DD-RSH-CAM. Here its share of exact exchange falls from 100% at short range to 20.0% at long range, and the rest is PBE's. The share is half way down when two electrons are 0.39 Å apart.", "The share at long range is the inverse of the electronic permittivity, which by perturbation theory in r²SCAN is 5.00, the mean of the principal values 4.44, 4.97 and 5.58.", "The inverse range, μ = 1.22 Å⁻¹, is fitted to the screening, as calculated at 1166 wavevectors in the random-phase approximation on r²SCAN's bands.", "Band gap in DD-RSH-CAM, with spin–orbit coupling: 3.55 eV, direct, at Γ. Without the coupling the band gap is 3.57 eV. The change that the coupling makes was found on a coarser k-mesh."]}, "run_times": {"this_calculation": ["r²SCAN DFPT permittivity and Born charges with their ground state (18 atoms, 45 k-points, further k-points of its own for the field's response): 56 s on 16 vCPUs (Intel Xeon).", "RPA@r²SCAN dielectric matrix at one q-point with its ground state (18 atoms, 3 k-points, 2,180 empty bands, 100 eV screening cutoff): 69 s on 16 vCPUs (AMD EPYC).", "DD-RSH-CAM single point (18 atoms, 24 k-points): 74 s on 32 vCPUs (AMD EPYC).", "DD-RSH-CAM single point (18 atoms, 16 k-points): 66 s on 16 vCPUs (AMD EPYC).", "DD-RSH-CAM's screened stand-in single point with band energies (18 atoms, 24 k-points, bands at 3 k-points): 2.6 min on 32 vCPUs (AMD EPYC).", "DD-RSH-CAM's screened stand-in single point with band energies (18 atoms, 16 k-points, bands at 5 k-points): 2.3 min on 16 vCPUs (AMD EPYC).", "r²SCAN+SOC single point with band energies (18 atoms, 16 k-points, with a search for the band edges over many further k-points): 73 s on 16 vCPUs (AMD EPYC).", "DD-RSH-CAM+SOC single point (18 atoms, 16 k-points): 6.9 min on 32 vCPUs (AMD EPYC).", "DD-RSH-CAM's screened stand-in+SOC single point with band energies (18 atoms, 16 k-points, bands at 1 k-point): 28 min on 16 vCPUs (Intel Xeon).", "Together these used 15 vCPU-hours."]}}